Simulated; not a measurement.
{"formula": "KBaBi", "space_group": "P6_3/mmc", "property": "effective masses", "method": {"name": "r²SCAN+rVV10 without spin–orbit coupling or phonons, as the bare bands' conductivity masses, averaged over each edge's carriers at 300 K", "program": "The DFT code and BoltzTraP2 26.3.1", "known_error": "In our tests on two lead chalcogenides, of whose gaps spin–orbit coupling takes much, masses without it were about four times the measured ones or more."}, "notes": ["A carrier's mass is the harmonic mean over directions.", "The distance to the next band is the least at one k-point, among the states within 0.1 eV of the edge.", "The remaining notes are on the crystal's structure and ground state.", "The ground state's two gaps alone don't show whether spin–orbit coupling has inverted the bands.", "Without spin–orbit coupling, the gap in r²SCAN+rVV10 of a compound of Pb, Bi or Po can be far wider than the real one, as it is in PbTe and Bi₂Te₃.", "With spin–orbit coupling a gap in r²SCAN+rVV10 is usually too narrow, unless the bands are inverted, so it needn't be nearer the real one than the gap without."], "caution": "Some of these results are doubtful; see the notes after them.", "structure": {"cell": {"a": 6.083, "c": 7.486}, "sites": [["K", "2a", 0, 0, 0], ["Ba", "2c", "1/3", "2/3", 0.25], ["Bi", "2d", "1/3", "2/3", 0.75]], "relaxed_in": "r²SCAN+rVV10", "starting_structure": "a calculated one from the Open Quantum Materials Database"}, "values": {"electron_mass_mₑ": 0.17, "electron_density_of_states_mass_mₑ": 0.15, "effective_density_of_conduction_states_at_300_K_per_cm3": 1.5e+18, "conduction_bottom_at": "Γ", "distance_to_the_next_conduction_band_eV": 0.81, "hole_mass_mₑ": 0.16, "hole_masses_by_direction_mₑ": {"in the ab plane": 0.39, "along c": 0.074}, "hole_density_of_states_mass_mₑ": 0.21, "effective_density_of_valence_states_at_300_K_per_cm3": 2.3e+18, "valence_top_at": "Γ", "distance_to_the_next_valence_band_eV": 1.28}, "ground_state": {"method": "r²SCAN+rVV10", "program": "dft", "energy_above_hull_meV_per_atom": 0, "magnetic_order": "none"}, "notes_on_the_results": {"notes": ["Spin–orbit coupling, which is left out, takes much of HSE06's gap, so the real masses may be far from these, and even several times lighter.", "Spin–orbit coupling may invert these bands, which would make these masses false."]}, "run_times": {"this_property": ["r²SCAN+rVV10 single point with band energies, 4 runs (6 atoms, 5×5×5 k-mesh): from 8 s (bands at 32 k-points) to 14 s (bands at 63 k-points) on 4 vCPUs, summing to 45 s.", "r²SCAN+rVV10 single point with band energies, 2 runs (6 atoms, 5×5×5 k-mesh, bands at 320 k-points): 12 s each on 16 vCPUs (AMD EPYC).", "BoltzTraP2, band interpolation and Boltzmann transport (6 atoms, 2 bands, 191 irreducible k-points): 10 s on 4 vCPUs (Intel Xeon).", "Together these used 10 vCPU-minutes."]}}